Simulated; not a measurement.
{"formula": "BaEu2Si3O10", "space_group": "P2_1/m", "property": "electric field gradients and quadrupole couplings", "method": {"name": "r²SCAN", "program": "dft", "known_error": "In our tests on 74 crystals, none a known magnet or with a U, 83 quadrupole couplings lay typically 10% from the measured ones, but small ones can be far off, and in four salts with nearly degenerate d orbitals Fe's Mössbauer splittings were mostly 1.6 to 3 times too large."}, "notes": ["The gradients are for atoms at rest. Vzz is the tensor's principal value of largest size. A coupling is the size of eQVzz/h, for the isotope's tabulated quadrupole moment Q (Stone, IAEA, INDC(NDS)-0833, 2021). A site's number counts its element's sites in the structure's order.", "Spin–orbit coupling is left out, which can move the gradients at and beside Eu. In our tests it moved some heavy elements' by next to nothing, and Bi's in Bi₂Se₃ by over half.", "The gradients are those of the magnetic state, whose order, uneven filling of the orbitals or slight distortion can give a site a gradient or an asymmetry that the structure's symmetry forbids. Where it makes a site's atoms differ, the largest is given. An NQR line leaves out the hyperfine field of that order, which would split it.", "The remaining notes are on the crystal's structure and ground state.", "r²SCAN puts Eu's filled 4f levels too high, which narrows the gap of a compound of divalent Eu or closes it, and its volume can be 5% too small. It also binds trivalent Eu too weakly, by about 0.6 eV for each Eu atom beyond its usual error, in our test against measurement.", "Beside the open 4f shell of trivalent Ce, Eu or Yb, the gap in r²SCAN usually opens at the 4f levels, and was 4 to 8 times too narrow in our tests on five oxides.", "r²SCAN can choose the wrong magnetic order, or give one to a crystal that really has none."], "caution": "Some of these results are doubtful; see the notes after them.", "structure": {"cell": {"a": 5.51, "b": 12.16, "c": 6.94, "beta": 106.08}, "sites": [["Ba", "2e", 0.2336, 0.25, 0.4886], ["Eu", "4f", 0.1667, 0.5963, 0.1849], ["Si", "2e", 0.4109, 0.25, 0.0159], ["Si", "4f", 0.3051, 0.5637, 0.7108], ["O", "2e", 0.1238, 0.25, 0.8738], ["O", "2e", 0.6146, 0.25, 0.8877], ["O", "4f", 0.1054, 0.5559, 0.8467], ["O", "4f", 0.1702, 0.6262, 0.5038], ["O", "4f", 0.4185, 0.0549, 0.6825], ["O", "4f", 0.4495, 0.1416, 0.1647]], "relaxed_in": "r²SCAN", "starting_structure": "a guess, made by putting other elements into another crystal's structure, and relaxing or resizing it with learned potentials"}, "values": {"sites": {"Ba": {"Vzz_1e21_V_per_m2": 8.81, "asymmetry": 0.58, "isotope": "137Ba", "quadrupole_coupling_size_MHz": 50.3, "highest_NQR_line_MHz": 26.5}, "Eu": {"Vzz_1e21_V_per_m2": null}, "Si1": {"Vzz_1e21_V_per_m2": 2.08, "asymmetry": 0.83}, "Si2": {"Vzz_1e21_V_per_m2": 3.21, "asymmetry": 0.65}, "O1": {"Vzz_1e21_V_per_m2": 4.69, "asymmetry": 0.09, "Vzz_axis": "towards a neighbouring Si", "isotope": "17O", "quadrupole_coupling_size_MHz": 2.9, "highest_NQR_line_MHz": 0.87}, "O2": {"Vzz_1e21_V_per_m2": 4.88, "asymmetry": 0.14, "Vzz_axis": "towards a neighbouring Si", "isotope": "17O", "quadrupole_coupling_size_MHz": 3.02, "highest_NQR_line_MHz": 0.902}, "O3": {"Vzz_1e21_V_per_m2": 4.05, "asymmetry": 0.29, "Vzz_axis": "towards a neighbouring Si", "isotope": "17O", "quadrupole_coupling_size_MHz": 2.5, "highest_NQR_line_MHz": 0.74}, "O4": {"Vzz_1e21_V_per_m2": 3.95, "asymmetry": 0.23, "Vzz_axis": "towards a neighbouring Si", "isotope": "17O", "quadrupole_coupling_size_MHz": 2.44, "highest_NQR_line_MHz": 0.725}, "O5": {"Vzz_1e21_V_per_m2": 4.47, "asymmetry": 0.32, "Vzz_axis": "towards a neighbouring Si", "isotope": "17O", "quadrupole_coupling_size_MHz": 2.76, "highest_NQR_line_MHz": 0.813}, "O6": {"Vzz_1e21_V_per_m2": 7.77, "asymmetry": 0.38, "Vzz_axis": "at 21° to its shortest bond (to Si)", "isotope": "17O", "quadrupole_coupling_size_MHz": 4.81, "highest_NQR_line_MHz": 1.4}}}, "ground_state": {"method": "r²SCAN", "program": "dft", "energy_above_hull_meV_per_atom": 8, "magnetic_order": "ferromagnetic", "kind_of_order_is_decided_in_this_method": false}, "notes_on_the_results": {"notes": ["In 10²¹ V/m², Vzz comes out as +9.04 (asymmetry 0.31) at Eu. That isn't given as a value, since the f shell isn't half full, and this calculation can't be relied on for which of its orbitals are filled.", "By Löwdin's projections, O1's p orbital along the axis of Vzz holds 1.62 electrons, and the two across it 1.74 each on average; O2's p orbital along the axis of Vzz holds 1.62 electrons, and the two across it 1.73 each on average; O6's p orbital along the axis of Vzz holds 1.59 electrons, and the two across it 1.79 each on average. These counts move charge from anions to cations, so they compare only between sites with like neighbours, and to about 0.03 electron. In our tests such counts followed large changes of a gradient, but not always those of about 10%.", "Where the asymmetry is near 1, Vzz's sign and axis say little.", "The remaining notes are on the crystal's structure and ground state.", "Its Eu has a moment of about 6 μB, which marks it as trivalent, or nearly so. The real trivalent ion has no moment in its ground state, since its orbital moment, which is left out here, cancels its spin. r²SCAN also puts its one empty majority-spin 4f level at or just above the Fermi level, which closes any real gap or makes it far too narrow.", "The magnetic order is undecided, since the lowest states are too close to rank with confidence.", "The gap depends on the order: in r²SCAN and on the same k-points, another state, with opposed spins and no net moment, has a gap that is 0.06 eV wider."]}, "run_times": {"this_property": ["r²SCAN single point with electric field gradients (32 atoms, 96 k-points, spin-polarised): 2.8 min on 16 vCPUs (Intel Xeon).", "r²SCAN single point (32 atoms, 96 k-points, spin-polarised): 4.1 min on 16 vCPUs (Intel Xeon).", "Together these used 1.8 vCPU-hours."]}}